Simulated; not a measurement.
{"formula": "K2NpIr3O12", "space_group": "R-3m", "property": "Bader charges", "method": {"name": "r²SCAN, with Bader's analysis of the density", "program": "our DFT code", "known_error": "In our tests on over 100 crystals, our DFT code's and VASP's mean charges of an element differed by 0.01 e in the median, and by about 0.3 e at most, in perchlorates, where our DFT code's match a calculation with all the electrons."}, "notes": ["Sites are numbered by element in the order of the structure's list, and are given only where an element's atoms differ by 0.05 e or more.", "A Bader charge is not an oxidation state: in a salt it's usually smaller, and in an alloy it also counts how the atoms share the space.", "Our own script averages the atoms' charges, and gives any maximum of the density on a bond between two like atoms of a non-metal or metalloid to those atoms.", "Electrons between the atoms, as in an electride, count as an atom's unless the density has a maximum there.", "The values leave out spin–orbit coupling.", "The remaining notes are on the crystal's structure and ground state.", "A partly filled 5f shell has several states in r²SCAN, and a calculation can end in one that is up to 0.1 eV per atom above the lowest, with another gap and another ranking of the magnetic orders.", "The ground state's moments on neptunium are the spins alone, without the orbital moments that spin–orbit coupling brings. The real moments on neptunium, and their order, may be quite different, or they may vanish.", "r²SCAN puts the filled 5f levels of neptunium too high and the empty ones too low, which can close a gap, and then makes its magnetic order unreliable.", "Without a U, r²SCAN can turn an insulating oxide or halide with moments into a metal.", "r²SCAN can give a metal moments that are too large, or that the real one lacks, and can choose the wrong order."], "caution": "The crystal's structure or ground state is in some doubt; see the notes after the results.", "structure": {"cell": {"a": 7.132, "c": 18.448}, "sites": [["K", "6c", 0, 0, 0.3885], ["Np", "3a", 0, 0, 0], ["Ir", "9d", 0.5, 0, 0.5], ["O", "18h", 0.1318, 0.8682, 0.1822], ["O", "18h", 0.1377, 0.8623, 0.9374]], "relaxed_in": "r²SCAN", "starting_structure": "a calculated one from the Alexandria database"}, "values": {"mean_charges_e": {"K": 0.92, "Np": 2.82, "Ir": 2.22, "O": -0.94}, "charges_of_unlike_sites_e": {"O1": -0.89, "O2": -1.0}, "mean_basin_volumes_Å3": {"K": 23.6, "Np": 14.1, "Ir": 10.9, "O": 14.5}}, "ground_state": {"method": "r²SCAN", "program": "our DFT code", "energy_above_hull_meV_per_atom": 51, "magnetic_order": "ferrimagnetic", "kind_of_order_is_decided_in_this_method": false}, "notes_on_the_results": {"notes": ["The remaining notes are on the crystal's structure and ground state.", "The magnetic order is undecided, since the orders that were compared may have ended in different structures or states.", "In its magnetic order, a distortion strains the crystal by up to 0.3% and shifts atoms by up to 0.04 Å, which is averaged out in the structure that is given.", "The ground state leaves out spin–orbit coupling, which is strong on Ir, and can change or remove the moments, and with them the order and any gap.", "A further run with spin–orbit coupling ended with markedly other moments than the ground state's, which may or may not be the coupling's doing."]}, "run_times": {"this_property": ["Our DFT code, r²SCAN single point with Bader charges (18 atoms, 392 k-points, spin-polarised): 2.4 min on 16 vCPUs (Intel Xeon)."]}}